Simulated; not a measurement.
{"formula": "ZrNi4Zn", "space_group": "F-43m", "property": "surface energy and work function", "of": {"face": "(1 0 0)", "termination": "half a plane of Zn, with 2 Ni at 0.84 Å beneath it as cut"}, "method": {"name": "r²SCAN on a slab", "program": "dft", "known_error": "In our r²SCAN tests, work functions were 0.2 eV too low on average and up to 0.7 (37 faces of 16 crystals), and five elements' mean surface energies within 21% of measurement; compounds' are untested."}, "notes": ["The slab has no spin, so any moment that Ni would take up at the face is left out.", "The surface stress is rough: in our test on one face of a metal, it went from 0.8 to 1.9 N/m with the mesh and the thickness.", "The cut leaves half of one plane on each side, and a face that ends in a whole plane can have very different values.", "The cut breaks 26.6 Ni–Zn (2.78 Å), 17.8 Ni–Ni (2.39 Å), 17.8 Zr–Ni (2.78 Å) and 8.9 Zr–Zn (2.91 Å) bonds per nm², for the two new faces together.", "The slab is bare and stoichiometric. A learned potential (PET-OMat) chose its cut and starting positions, from which r²SCAN relaxed it. A reconstruction may have been missed, and no other thickness was tried."], "structure": {"cell": {"a": 6.711}, "sites": [["Zr", "4a", 0, 0, 0], ["Ni", "16e", 0.6241, 0.6241, 0.6241], ["Zn", "4c", 0.25, 0.25, 0.25]], "relaxed_in": "r²SCAN", "starting_structure": "a calculated one from the Materials Project", "slab": {"atoms": 60, "thickness_A": 16.8, "surface_cell": {"a": 6.71, "b": 6.71, "gamma": 90.0}}}, "values": {"surface_energy_J_per_m2": 2.24, "work_function_eV": 4.7, "tensile_surface_stress_averaged_over_directions_N_per_m": 1.8, "outer_atoms_move_out_from_slab_middle_A": {"Zn": -0.24}}, "ground_state": {"method": "r²SCAN", "program": "dft", "energy_above_hull_meV_per_atom": 0, "magnetic_order": "none"}, "notes_on_the_results": {"notes": ["Another cut of this face gives 2.29 J/m², as the mean of its two sides."]}, "run_times": {"this_property": ["The learned potential PET-OMat, first guess at the structure, which DFT may not use (6 atoms): 10 s on 4 vCPUs (AMD EPYC).", "The learned potential PET-OMat, screening and relaxations of candidate slabs, 3 runs (at most 112 atoms): from 41 s (1 face) to 3.9 min (7 faces) on 16 vCPUs (AMD EPYC), summing to 6.1 min.", "r²SCAN relaxation in a fixed cell, 6 runs (cell with vacuum): from 22 s (24 atoms, 64 k-points, 5 steps) to 1.9 min (48 atoms, 40 k-points, 4 steps) on 16 vCPUs (AMD EPYC), summing to 6.0 min.", "r²SCAN single point, 8 runs: from 23 s (24 atoms, 144 k-points, cell with vacuum) to 2.1 min (60 atoms, 81 k-points, cell with vacuum) on 16 vCPUs (AMD EPYC), summing to 9.3 min.", "r²SCAN single point, 3 runs (6 atoms): from 60 s (2,448 k-points) to 2.4 min (3,024 k-points) on 4 vCPUs (AMD EPYC), summing to 4.7 min.", "Together these used 6.0 vCPU-hours.", "These runs were for 6 cuts of its faces together."]}}